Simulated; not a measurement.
{"formula": "RbMnFe2Cl8", "space_group": "C2/m", "property": "magnetic ground state among collinear orders", "method": {"name": "r²SCAN+U+rVV10 (U = 1.7 eV on Mn and 2.5 eV on Fe)", "program": "dft", "known_error": "On oxides and halides with a U in our tests, it told rightly whether a magnet has a net moment or is an antiferromagnet in 158 of 184, missed measured ordered moments by 0.3 μB on average, and gave an order to 10 of 11 that really have none. Its competing phases and elements may have used any of our builds. Put on one zero, their energies agreed within 0.13 meV per atom in nine of ten, but about one magnetic run in fifty ended in another state."}, "notes": ["The moments are spins alone, and a site's is that within a sphere whose radius is about 0.4 of its atom's shortest bond.", "A label such as Cl1 counts that element's sites, in the structure's order."], "caution": "Some of these results are doubtful; see the notes after them.", "structure": {"cell": {"a": 10.175, "b": 7.08, "c": 9.142, "beta": 100.18}, "sites": [["Rb", "2a", 0, 0, 0], ["Mn", "2c", 0, 0, 0.5], ["Fe", "4i", 0.3957, 0, 0.7147], ["Cl", "4i", 0.2441, 0, 0.5004], ["Cl", "4i", 0.3191, 0, 0.9272], ["Cl", "8j", 0.0328, 0.2468, 0.7033]], "relaxed_in": "r²SCAN+U+rVV10 (U = 1.7 eV on Mn and 2.5 eV on Fe)", "starting_structure": "a calculated one from the Alexandria database"}, "values": {"magnetic_order": "ferrimagnetic", "kind_of_order_is_decided_in_this_method": false, "net_moment_μB_per_formula_unit": 4.0, "magnetisation_T": 0.14, "site_moments_μB": {"Mn": -4.41, "Fe": 3.69, "Cl1": 0.07, "Cl2": 0.1, "Cl3": 0.06}, "spin_polarisation_at_fermi_level_percent": -100, "whole_band_gap_of_the_insulating_spin_eV": 4.82, "list_of_orders": [{"order": "the ground state's order (spins opposed in all of the Fe–Mn pairs at 4.16 Å, all at 4.28 Å and none of the Fe–Fe pairs at 5.31 Å)", "energy_meV_per_magnetic_atom": -60}, {"order": "spins opposed in all of the Fe–Mn pairs at 4.16 Å, all at 4.28 Å and all of the Fe–Fe pairs at 5.31 Å", "energy_meV_per_magnetic_atom": -60}, {"order": "spins opposed in all of the Fe–Mn pairs at 4.16 Å, half at 4.28 Å and all of the Fe–Fe pairs at 5.31 Å", "energy_meV_per_magnetic_atom": -39}, {"order": "parallel spins", "energy_meV_per_magnetic_atom": 0}]}, "ground_state": {"method": "r²SCAN+U+rVV10", "program": "dft", "energy_above_hull_meV_per_atom": 73}, "notes_on_the_results": {"notes": ["By their coarse meshes of k-points, the list's energies can be several meV off.", "The polarisation is averaged over about 0.1 eV, and is negative since it favours the minority spin.", "The magnetic order is undecided, since the lowest states are too close to rank with confidence. One of them has opposed spins and no net moment, and the values are for another. Spins are opposed in all of the Fe–Mn pairs at 4.16 Å and in all at 4.27 Å.", "This is the lowest state found from 18 collinear starts. The list's distances and energies, per Mn or Fe atom, are from rougher runs with fewer k-points, on the structure relaxed from parallel spins. With the two compared states relaxed and with the full k-points, this state lies 65 meV per Mn or Fe atom below parallel spins. The list leaves out further states, from −39 up.", "The electrons with a U may settle in several states, and this is the lowest that a search found in this cell.", "The ground state's Fermi level lies about 0.2 eV above a gap of about 0.9 eV, with 1 electron between them for every 12 atoms, and about 0.2 eV below a gap of about 1.5 eV, with 1 hole between them for every 12 atoms. It is a half-metal, with its gap in the majority spin.", "The crystal comes out as a metal with its U, which suits insulators: a U favours moments, and an order of charges or orbitals that would open a gap can be missed."]}}